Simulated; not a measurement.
{"formula": "ScRh2Al", "space_group": "Fm-3m", "property": "Bader charges", "method": {"name": "r²SCAN, with Bader's analysis of the density", "program": "our DFT code", "known_error": "In our tests on over 100 crystals, our DFT code's and VASP's mean charges of an element differed by 0.01 e in the median, and by about 0.3 e at most, in perchlorates, where our DFT code's match a calculation with all the electrons."}, "notes": ["A Bader charge is not an oxidation state: in a salt it's usually smaller, and in an alloy it also counts how the atoms share the space.", "Our own script averages the atoms' charges, and gives any maximum of the density on a bond between two like atoms of a non-metal or metalloid to those atoms.", "Electrons between the atoms, as in an electride, count as an atom's unless the density has a maximum there."], "values": {"mean_charges_e": {"Sc": 1.58, "Rh": -1.61, "Al": 1.64}, "mean_basin_volumes_Å3": {"Sc": 9.2, "Rh": 21.3, "Al": 7.3}}, "structure": {"cell": {"a": 6.184}, "sites": [["Sc", "4a", 0, 0, 0], ["Rh", "8c", 0.25, 0.25, 0.25], ["Al", "4b", 0.5, 0.5, 0.5]], "relaxed_in": "r²SCAN", "starting_structure": "a calculated one from the Open Quantum Materials Database"}, "ground_state": {"method": "r²SCAN", "program": "our DFT code", "energy_above_hull_meV_per_atom": 0, "magnetic_order": "none"}, "run_times": {"this_property": ["Our DFT code, r²SCAN single point with Bader charges (4 atoms, 15×15×15 k-mesh): 8 s on 4 vCPUs (AMD EPYC)."]}}